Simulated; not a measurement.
{"formula": "ZnAl2O4", "space_group": "Fd-3m", "property": "the gap and the moments in a hybrid functional", "method": {"name": "a hybrid functional, starting from the crystal as relaxed in r²SCAN", "program": "dft", "settings": {"hybrid": "r2SCAN0"}, "run_in": "r²SCAN0", "as_run": ["The DFT code calculated the crystal as relaxed in r²SCAN, with no atom moved, in r²SCAN0, which has 25% exact exchange at every range, with the rest of exchange and correlation from r²SCAN."], "in_general": "Bands and any moments are made self-consistent in the hybrid from the ground state's magnetic order, with atoms held and without spin–orbit coupling. The less a crystal screens, the more exact exchange it needs. In our tests against 125 nonmagnetic solids' measured gaps, HSE06 was mostly nearer where PBE0 gave under 5 eV, which averaged 0.5 too wide. PBE0 was nearer above. Beyond 6.5 eV both fell short. The DFT code gives the levels and the moments, and our own scripts find the band edges among them."}, "notes": ["The DFT code calculated the crystal as relaxed in r²SCAN, with no atom moved, in r²SCAN0, which has 25% exact exchange at every range, with the rest of exchange and correlation from r²SCAN."], "values": {"band_gap_by_r²SCAN0_in_eV": 7.18}, "structure": {"origin_choice": 2, "cell": {"a": 8.079}, "sites": [["Zn", "8a", 0.125, 0.125, 0.125], ["Al", "16d", 0.5, 0.5, 0.5], ["O", "32e", 0.2641, 0.2641, 0.2641]], "relaxed_in": "r²SCAN", "starting_structure": "a measured one from the Crystallography Open Database"}, "notes_on_the_results": {"notes": ["Band gap (r²SCAN0): 7.18 eV, direct, at Γ. r²SCAN's own gap is 4.77 eV, and direct."]}, "run_times": {"this_calculation": ["r²SCAN0 single point (14 atoms, 4×4×4 k-mesh): 7 s on 16 vCPUs (Intel Xeon)."]}}